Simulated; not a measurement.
{"formula": "BaGe2F6", "space_group": "C2/c", "property": "relaxed structure and formation energy", "method": {"name": "r²SCAN", "program": "dft", "known_error": "On oxides and halides in our tests, it missed measured formation enthalpies by 0.07 eV per atom and volumes by 1% on average. Its competing phases and elements may have used any of our builds. Put on one zero, their energies agreed within 0.13 meV per atom in nine of ten, but about one magnetic run in fifty ended in another state."}, "notes": ["A learned potential took the relaxation's first steps, and DFT finished it. No distortion of lower symmetry was looked for, except any that an order of spins or orbitals brings, so the crystal may be unstable against one.", "The hull is built from a list of measured and predicted phases of these elements, in the same method. Most of those were relaxed by a learned potential and then loosely by DFT, which in a few left the potential's cell as it was.", "A label such as F1 counts that element's sites, in the structure's order.", "The formation energy is relative to bcc Ba, diamond Ge and F₂ molecules.", "The gap of a halide in r²SCAN is typically 25 to 35% too narrow, by our tests."], "structure": {"cell": {"a": 11.39, "b": 9.352, "c": 7.4, "beta": 130.69}, "sites": [["Ba", "4e", 0, 0.1603, 0.25], ["Ge", "8f", 0.1733, 0.4115, 0.8318], ["F", "8f", 0.1209, 0.0748, 0.0394], ["F", "8f", 0.1893, 0.3947, 0.4345], ["F", "8f", 0.2439, 0.3528, 0.1241]], "relaxed_in": "r²SCAN", "before_relaxation": {"source": "a calculated one from the Alexandria database", "space_group": "C2/c", "cell": {"a": 11.333, "b": 9.574, "c": 7.47, "beta": 129.26}, "sites": [["Ba", "4e", 0, 0.1628, 0.25], ["Ge", "8f", 0.1762, 0.4116, 0.8474], ["F", "8f", 0.1161, 0.0707, 0.0264], ["F", "8f", 0.1886, 0.3951, 0.4553], ["F", "8f", 0.2401, 0.344, 0.1329]]}}, "values": {"formation_energy_eV_per_atom": -2.893, "energy_above_hull_meV_per_atom": 103, "cohesive_energy_eV_per_atom": 4.57, "band_gap_eV": 4.65, "gap_is_direct": true, "least_direct_gap_eV": 4.65, "density_g_per_cm3": 4.41, "volume_Å3_per_atom": 16.6, "magnetic_order": "none", "dimensions_of_bonding": 3, "is_polar": false, "nearest_neighbours_Å": {"Ge–F": 1.83, "Ba–F": 2.73}, "neighbours": {"Ba": "8 F (4 at 2.73, 2 at 2.74 and 2 at 2.79 Å) [2 more F at 3.52 Å]", "Ge": "4 F (3 at 1.83 to 1.93 and 1 at 2.59 Å) [GeF₃ trigonal pyramid; 2 more F at 3.07 to 3.08 Å]", "F1": "1 Ge at 1.87 Å and 2 Ba at 2.73 and 2.79 Å", "F2": "1 Ge at 1.93 Å and 2 Ba at 2.73 and 2.74 Å", "F3": "2 Ge at 1.83 and 2.59 Å (106° apart)"}, "shortest_distances_of_other_pairs_Å": {"Ge–Ge": 3.29, "Ba–Ge": 3.72}, "lowest_mixture_of_other_formulas": [{"formula": "BaGeF6", "space_group": "R-3m", "share_of_atoms": 0.889, "formation_energy_eV_per_atom": -3.37, "structure_is_from": "the Materials Project"}, {"formula": "Ge", "share_of_atoms": 0.111}], "energy_above_that_mixture_meV_per_atom": 103}, "notes_on_the_results": {"notes": ["Through its 8 F, Ba shares edges with 4 Ba and 2 Ge, and corners with 4 Ge. Through its 4 F, Ge shares edges with 1 Ba and 1 Ge, and corners with 2 Ba.", "Another structure of this formula, one from Alexandria in space group C2/c too but with its atoms arranged differently, lies 42 meV per atom below the crystal. That structure has a formation energy of −2.936 eV per atom and 17.7 Å³ per atom, and is listed with 18 atoms in its primitive cell. On its own mesh of k-points, that structure's gap is 5.0 eV in r²SCAN.", "No moments survive from a start with parallel spins.", "The band gap is direct, at Γ."]}, "run_times": {"relaxation_and_ground_state": ["The learned potential PET-MAD, first guess at the structure, which DFT may not use (18 atoms): 13 s on 4 vCPUs (AMD EPYC).", "r²SCAN single point (18 atoms, 32 k-points, spin-polarised): 15 s on 4 vCPUs (AMD EPYC).", "r²SCAN single point (18 atoms, 5×5×5 k-mesh): 9 s on 16 vCPUs (AMD EPYC).", "r²SCAN relaxation (18 atoms, 32 k-points, 10 steps): 13 s on 16 vCPUs (AMD EPYC).", "r²SCAN single point with band energies (18 atoms, 3×3×3 k-mesh, bands at 76 k-points): 11 s on 16 vCPUs (AMD EPYC).", "r²SCAN single point with band energies (18 atoms, 3×3×3 k-mesh, bands at 5 k-points): 8 s on 4 vCPUs (AMD EPYC).", "Together these used 11 vCPU-minutes."]}}